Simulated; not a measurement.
{"formula": "Ba2SrO3", "space_group": "Immm", "property": "band gap under pressure", "method": {"name": "r²SCAN, from cells of slightly less and more volume with the shape and atoms relaxed, at 0 K", "program": "dft", "known_error": "In our tests of r²SCAN on nine mostly stiff crystals without moments, the gap's dE/d ln V was on average 1.0 eV from the measured one and its dE/dP 7 meV per GPa, though a soft crystal's error per GPa can be many times that."}, "notes": ["The remaining notes are on the crystal's structure and ground state.", "The gap in r²SCAN is typically 20 to 30% too narrow, by our tests."], "values": {"gap_slope_with_pressure_meV_per_GPa": -34.5, "gap_slope_with_log_volume_eV": 2.75, "least_direct_gap_slope_with_log_volume_eV": 2.75, "hydrostatic_bulk_modulus_GPa": 79.6}, "structure": {"cell": {"a": 3.813, "b": 5.417, "c": 11.556}, "sites": [["Ba", "4i", 0, 0, 0.3346], ["Sr", "2a", 0, 0, 0], ["O", "2d", 0.5, 0, 0.5], ["O", "4j", 0.5, 0, 0.154]], "relaxed_in": "r²SCAN", "starting_structure": "a calculated one from the Alexandria database"}, "ground_state": {"method": "r²SCAN", "program": "dft", "energy_above_hull_meV_per_atom": 21, "band_gap_eV": 2.58, "magnetic_order": "none"}, "notes_on_the_results": {"notes": ["With 2% less and more volume (steps of 0.02 in ln V), and the shape and atoms relaxed, the pressure changes by +1.66 and −1.52 GPa, which is a bulk modulus of 79.6 GPa. Each 1% of volume changes a by 0.34%, b by 0.34% and c by 0.32%.", "The r²SCAN gap changes by −57 meV when squeezed and by +53 meV when stretched, so dE/d ln V is 2.75 eV and dE/dP is −34.5 meV per GPa.", "The gap stays direct, so the least direct gap has nearly the same slope."]}, "run_times": {"this_property": ["r²SCAN relaxation in a fixed cell, 6 runs (6 atoms, 320 k-points): from 10 s (1 step) to 17 s (4 steps) on 4 vCPUs (AMD EPYC), summing to 78 s.", "r²SCAN single point with band energies, 3 runs (6 atoms, 72 k-points): from 7 s (bands at 47 k-points) to 7 s (bands at 46 k-points) on 4 vCPUs (AMD EPYC), summing to 21 s.", "Together these used 6.6 vCPU-minutes."]}}